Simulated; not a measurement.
{"formula": "YMnRhGe2", "space_group": "I-4m2", "property": "magnetocrystalline anisotropy and orbital moments", "method": {"name": "r²SCAN with spin–orbit coupling, in the projected form, by second variation, summed by tetrahedra", "program": "dft", "known_error": "On 20 ferromagnetic metals in our tests, given their measured structures and orders, it had the measured easy direction for 16 and the anisotropy constant within a factor of two for 10, but another order can reverse its sign. r²SCAN has no unique form for spins that can tilt. On 60 random magnets with small cells, in the DFT code but with smearing, older PAW data and coarser k-meshes, the spin–orbit part in its multicollinear form, which we trust less, differed from the projected form's by a median of 21%, and had the other sign for 6. In the projected form, second variation came within 10% of self-consistent runs for 56 of the 58 of those that had both."}, "notes": ["In the calculated order, spins are opposed in half of the Mn–Mn pairs at 4.03 Å and in all at 5.69 Å. The real crystal's pattern can be another.", "The anisotropy is for 0 K, and includes the dipolar energy. We haven't tested the orbital moments against measurements.", "The remaining notes are on the crystal's structure and ground state.", "r²SCAN can give a metal moments that are too large, or that the real one lacks, and can choose the wrong order."], "caution": "Some of these results are doubtful; see the notes after them.", "values": {"anisotropy_constant_MJ_per_m3": 0.029, "anisotropy_energy_meV_per_magnetic_atom": 0.016, "easy_axis": "[1 0 −0.30]", "hard_axis": "[1 0 0.46]", "direction_is_clear_of_the_k_point_error": false, "orbital_moments_μB": {"spins along [1 0 −0.30]": {"Mn": 0.021}, "spins along b": {"Mn": 0.019}}}, "structure": {"cell": {"a": 4.027, "c": 10.811}, "sites": [["Y", "2a", 0, 0, 0], ["Mn", "2c", 0, 0.5, 0.25], ["Rh", "2d", 0, 0.5, 0.75], ["Ge", "4e", 0, 0, 0.3854]], "relaxed_in": "r²SCAN", "starting_structure": "a calculated one from the Alexandria database"}, "ground_state": {"method": "r²SCAN", "program": "dft", "energy_above_hull_meV_per_atom": 0, "magnetic_order": "antiferromagnetic"}, "notes_on_the_results": {"notes": ["Spin–orbit coupling is added to the collinear state by second variation. In r²SCAN the spin moments within atomic spheres are Mn ±3.58; Ge ±0.05 and 0.00 μB.", "The easiest direction comes out as [1 0 −0.30]. Spins along b cost 0.0160 meV per magnetic atom more, and along [1 0 0.46], the hardest, 0.1593. The barrier between the first two is K = 0.0293 MJ/m³, to within about 0.0272 from the k-points and how they are summed. K is too near its error, so which direction is easier isn't settled. The order has less symmetry than the crystal, and this is for the domain whose spins are reversed by the shortest step along a and kept by that along b.", "In meV per magnetic atom, the energy along b less that along [1 0 −0.30] is made of +0.052 from spin–orbit coupling in second variation with smearing, +0.001 from removing the smearing and −0.037 from the dipolar fields between the atoms (without a sample's shape). Half the change in each element's spin–orbit energy is Y +0.007, Mn +0.120, Rh −0.123, Ge +0.046. That splits what two elements cause together equally between them, and would add up to the first part if second order were exact.", "Orbital moments are means over a site's atoms, projected on orthogonalised (Löwdin) atomic orbitals, in second variation, and positive where parallel to the atom's spin.", "The elements' parts nearly cancel, so second variation may be far off a self-consistent result.", "The dipolar part is summed over the spin density of the run without spin–orbit coupling. It leaves out each atom's field on itself, taking an atom to be all the points that lie nearest to it.", "In its projected form, r²SCAN sees the spin density only along the direction that is being tested, so a tilt of the spins away from that direction has no exchange field.", "The finest k-mesh has 1,920 points. The directions' energies are summed on it by tetrahedra, which have no smearing but converge more slowly with the k-mesh. The density, the spin and orbital moments and the elements' shares have a Gaussian smearing of 0.1 eV. The PAW data and the cutoff, of 528 eV, are the defaults of the DFT code.", "The remaining notes are on the crystal's structure and ground state.", "In its magnetic order, a distortion shifts atoms by up to 0.01 Å, which is averaged out in the structure that is given."]}, "run_times": {"this_property": ["r²SCAN single point (10 atoms, 240 k-points, spin-polarised): 23 s on 8 vCPUs (Intel Xeon).", "NumPy and SciPy, dipolar sum over the spin density: 4 s on 8 vCPUs (Intel Xeon).", "r²SCAN single point with force-theorem magnetic anisotropy, continued from the converged state (10 atoms, 240 k-points, 1,920-point k-mesh for the non-self-consistent bands, spin-polarised): 7.7 min on 8 vCPUs (Intel Xeon).", "Together these used 65 vCPU-minutes."]}}